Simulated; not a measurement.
{"subject": "Diffusion of one Au adatom at a close-packed step of Rh(100)", "series": ["Adatoms at a close-packed step of Rh(100), in which the adatom changes", "Au adatoms at a close-packed step of metals' fcc (100) faces, in which the substrate's metal changes"], "substrate": "The cell has Rh₈₀ and one adatom, in 10.69 × 12.25 Å at 84°, and is 23.4 Å high. It was cut from the fcc crystal (a = 3.780 Å in PBEsol), with close-packed rows along x, and its lowest 40 atoms are held. The slab is the vicinal (9 1 1) face, whose straight steps have no kinks and lie only four or five rows apart. The clean slab was relaxed in each semilocal method, also from one random shake, which found nothing lower by over 0.02 eV. No other reconstruction was tried, whatever the real face does.", "method": {"PBEsol": "Plane-wave PAW in the DFT code, with a cutoff of 420 eV (the middle of a smooth one), 3 × 3 k-points centred on Γ, Gaussian smearing of 0.15 eV extrapolated to zero, and a dipole correction. Sites and saddles were run without spin, unless a test of each found a lower magnetic state. Each site and saddle is converged to 0.03 eV/Å on DFT's own forces, and each saddle's DFT curvature along its path is negative or nearly zero, unless a doubt says otherwise. Forces had an SCF tolerance of 1e-6 eV an atom, which is looser than the default. Each energy had the default, and the program's search for lower electronic states. In a magnetic slab that search keeps the order of the slab's moments.", "r²SCAN+rVV10": "Converged in the same way at its own lattice constant (+0.2%), with a cutoff of 450 eV. Its points began at PBEsol's, and it had no search of its own for other sites or paths.", "RPBE": "Converged in the same way at its own lattice constant (+1.9%), with a cutoff of 420 eV. Its points began at PBEsol's, and it had no search of its own for other sites or paths.", "search": "The learned potential PET-MAD-S v1.6.0, corrected to this case's 24 PBEsol points, proposed the structures. From 23 unlike places it found 4 sites and traced 6 paths between sites, and 1 exchange with one surface atom, of which DFT followed the lowest if it came within about 0.6 eV of the hops. Every energy here is DFT's, but which sites a saddle joins, and the stability of each point in other directions, rest on that corrected potential. An exchange that DFT didn't follow can still end far below the adatom's lowest site.", "left_out": "The energies have no zero-point or thermal part, and no spin–orbit coupling. The cell is neutral, and the surface has no defects but those named."}, "known_errors": ["Against 5 measured barriers along steps, r²SCAN+rVV10's median error is 35% (0.27 eV), and against 10 measured Ehrlich–Schwoebel barriers it is 0.15 eV (120% of their mean size), with 0.68 eV the worst. PBEsol's are 39% and 136%, and RPBE's 30% and 98%. Always guessing the median measured value would err by 18% and 0.05 eV (44%), so both miss our marks. It was noticed afterwards that one measured descent probably counts from a trap at the step's brink. Counted so, r²SCAN+rVV10's median error falls to 0.10 eV (85%), which still misses. Real steps have kinks, at which descent can be easier. On flat faces, mostly of metals, r²SCAN+rVV10's barriers have a median error of 26% against 87 measurements, which misses our mark of 20%.", "Against 26 measured adsorption energies of metal atoms, nearly all on metals, r²SCAN+rVV10's median error is 26% (0.53 eV; always guessing the measured median gives 15%), and it binds too strongly in 21. That misses our mark of 10%.", "A harder search from other starts, begun on another potential, was made for 7 random cases of this sort (1 slower one had not ended, and may do worse). It changed none of 27 barriers by over 0.03 eV, and 1 more had a value in only one of the searches. Rearranged structures are only met by chance, and it met one over 0.1 eV below the usual search's lowest in none of those cases.", "In 4 random cases at steps, one more layer with a finer k-mesh and more vacuum changed barriers by a mean of 0.02 eV (4% of their mean size) and at most 0.05 eV, and adsorption energies by a mean of 0.01 eV (1% or less of their mean size) and at most 0.01 eV. It changed one case's Ehrlich–Schwoebel barriers by more, from +0.09 to -0.06 eV by a hop, and from -0.07 to -0.16 by exchange. Wider terraces weren't tried. "], "meanings": "An adsorption energy is from the clean slab and the free atom, and is negative where the atom binds. The terrace's hop runs along the step, between the first and second rows behind the edge's own. A barrier for descending counts from the lowest site at the brink, or from the terrace's if the brink has none. An Ehrlich–Schwoebel barrier is the descent's saddle less that of the terrace's hop. In an exchange the adatom takes the place of an atom of the edge, and pushes it out to the step's foot. Exchange on the terrace and along the foot isn't covered, though on some (100) faces it is the terrace's easier move.", "doubts": ["Some of these results are doubtful; see the notes after them."], "energies_eV": {"barrier for hopping on the terrace": {"PBEsol": 0.656, "r²SCAN+rVV10": 0.619, "RPBE": 0.474}, "barrier for hopping along the step's foot": {"PBEsol": 0.418, "r²SCAN+rVV10": 0.39, "RPBE": 0.299}, "barrier for descending by a hop": {"PBEsol": 0.797, "r²SCAN+rVV10": 0.797, "RPBE": 0.546}, "Ehrlich–Schwoebel barrier, by a hop": {"PBEsol": 0.142, "r²SCAN+rVV10": 0.208, "RPBE": 0.066}, "energy at the step's foot, from the terrace": {"PBEsol": -0.298, "r²SCAN+rVV10": -0.271, "RPBE": -0.146}, "adsorption energy at the step's foot": {"PBEsol": -4.146, "r²SCAN+rVV10": -4.217, "RPBE": -2.956}}, "agreement_between_methods": ["The barrier for hopping along the step's foot spans 0.119 eV among these 3 methods, or 32% of their mean size.", "The adsorption energy at the step's foot spans 1.261 eV among these 3 methods, or 33% of their mean size.", "They agree on the sign of each energy that more than one of them gives."], "rates_per_second": {"about": "At 25, 100, 250 and 400 °C, for crossing one copy of that saddle from the site that its barrier counts from, by transition-state theory with no tunnelling or recrossing. Every method takes PBEsol's prefactors, which treat the adatom alone, on a held slab, as a quantum harmonic oscillator. The prefactors haven't been checked against measurements, and an error of 0.1 eV in a barrier changes a rate 49-fold at 25 °C and 5.6-fold at 400 °C.", "hopping on the terrace": {"prefactor": "2.0e12, 2.0e12, 2.0e12, 2.0e12 (from vibrations of 2.1, 2.1 and 3.4 THz at the site, and 2.0 and 3.6 THz across the saddle)", "PBEsol": "1.7e1, 2.8e3, 9.7e5, 2.5e7", "r²SCAN+rVV10": "7.0e1, 8.8e3, 2.2e6, 4.7e7", "RPBE": "2.0e4, 8.0e5, 5.5e7, 5.7e8", "fastest_over_slowest": "1.2e3, 2.9e2, 57, 23"}, "hopping along the step's foot": {"prefactor": "2.5e12, 2.5e12, 2.5e12, 2.5e12 (from vibrations of 2.0, 2.7 and 3.3 THz at the site, and 2.0 and 3.5 THz across the saddle)", "PBEsol": "2.2e5, 5.7e6, 2.4e8, 1.9e9", "r²SCAN+rVV10": "6.5e5, 1.4e7, 4.4e8, 3.0e9", "RPBE": "2.2e7, 2.3e8, 3.3e9, 1.5e10", "fastest_over_slowest": "1.0e2, 40, 14, 7.8"}, "descending by a hop": {"prefactor": "2.1e12, 2.1e12, 2.1e12, 2.1e12 (from vibrations of 2.1, 2.1 and 3.4 THz at the site, and 1.9 and 3.6 THz across the saddle)", "PBEsol": "7.2e-2, 3.7e1, 4.4e4, 2.3e6", "r²SCAN+rVV10": "7.2e-2, 3.7e1, 4.4e4, 2.3e6", "RPBE": "1.3e3, 9.0e4, 1.2e7, 1.7e8", "fastest_over_slowest": "1.7e4, 2.5e3, 2.6e2, 76"}}, "sites_and_saddles_in_PBEsol": {"terrace site": {"nearest_neighbours_A": "4 Rh at 2.68", "distance_beyond_the_edge's_row_A": -3.94, "height_over_the_edge's_row_A": 1.93, "most_displaced_atom_of_the_slab": "Rh, by 0.05 Å", "adatom's_Bader_charge_e": -0.2, "adatom's_Hirshfeld_moment_muB": 0.0, "change_in_the_work_function_eV": -0.1, "atoms_around_the_adatom_A": "Au 0.00 0.00 0.00; Rh -1.37 -1.08 -2.03; Rh 1.37 -1.08 -2.03; Rh 1.37 1.61 -1.64; Rh -1.37 1.62 -1.64; Rh 0.00 0.52 -3.63"}, "saddle on the terrace": {"energy_over_the_terrace_site_eV": 0.656, "nearest_neighbours_A": "1 Rh at 2.56, 1 Rh at 2.57", "distance_beyond_the_edge's_row_A": -3.95, "height_over_the_edge's_row_A": 2.21, "most_displaced_atom_of_the_slab": "Rh, by 0.06 Å", "adatom's_Bader_charge_e": -0.18, "adatom's_Hirshfeld_moment_muB": 0.0, "change_in_the_work_function_eV": -0.13, "adatom's_rough_share_of_the_motion_along_the_path": 0.98, "atoms_around_the_adatom_A": "Au 0.00 0.00 0.00; Rh 0.00 -1.05 -2.34; Rh 0.00 1.69 -1.93; Rh -2.68 -1.00 -2.31; Rh 2.68 -1.00 -2.31; Rh -2.68 1.64 -1.92; Rh 2.68 1.64 -1.92; Rh -1.34 0.58 -3.92; Rh 1.34 0.57 -3.92"}, "site at the brink": {"energy_over_the_terrace_site_eV": 0.001, "nearest_neighbours_A": "4 Rh at 2.68", "distance_beyond_the_edge's_row_A": -1.27, "height_over_the_edge's_row_A": 1.9, "most_displaced_atom_of_the_slab": "Rh, by 0.05 Å", "adatom's_Bader_charge_e": -0.21, "adatom's_Hirshfeld_moment_muB": 0.0, "change_in_the_work_function_eV": -0.08, "atoms_around_the_adatom_A": "Au 0.00 0.00 0.00; Rh 1.37 -1.09 -2.03; Rh -1.37 -1.09 -2.03; Rh 1.37 1.59 -1.67; Rh -1.37 1.59 -1.67; Rh 0.00 0.53 -3.62"}, "saddle of the descent by a hop": {"energy_over_the_terrace_site_eV": 0.798, "nearest_neighbours_A": "2 Rh at 2.57", "distance_beyond_the_edge's_row_A": 0.96, "height_over_the_edge's_row_A": 1.98, "most_displaced_atom_of_the_slab": "Rh, by 0.04 Å", "adatom's_Bader_charge_e": -0.19, "adatom's_Hirshfeld_moment_muB": 0.0, "change_in_the_work_function_eV": -0.06, "adatom's_rough_share_of_the_motion_along_the_path": 1.0, "atoms_around_the_adatom_A": "Au 0.00 0.00 0.00; Rh -1.37 -0.62 -2.08; Rh 1.37 -0.62 -2.08; Rh 0.00 1.02 -3.56; Rh -1.34 -3.25 -2.46; Rh 1.34 -3.25 -2.46"}, "site at the step's foot": {"energy_over_the_terrace_site_eV": -0.298, "nearest_neighbours_A": "2 Rh at 2.68, 2 Rh at 2.71, 1 Rh at 2.74", "distance_beyond_the_edge's_row_A": 2.72, "height_over_the_edge's_row_A": 0.13, "most_displaced_atom_of_the_slab": "Rh, by 0.06 Å", "adatom's_Bader_charge_e": -0.21, "adatom's_Hirshfeld_moment_muB": 0.0, "change_in_the_work_function_eV": -0.01, "atoms_around_the_adatom_A": "Au 0.00 0.00 0.00; Rh -1.37 -1.04 -2.06; Rh 1.37 -1.04 -2.06; Rh -1.36 1.63 -1.68; Rh 1.36 1.63 -1.68; Rh 0.00 -2.69 -0.53; Rh 0.00 0.58 -3.70; Rh 2.68 -2.67 -0.54; Rh -2.68 -2.67 -0.54"}, "saddle along the step's foot": {"energy_over_the_terrace_site_eV": 0.12, "nearest_neighbours_A": "1 Rh at 2.56, 1 Rh at 2.73, 1 Rh at 2.79, 1 Rh at 2.84", "distance_beyond_the_edge's_row_A": 2.48, "height_over_the_edge's_row_A": 0.46, "most_displaced_atom_of_the_slab": "Rh, by 0.14 Å", "adatom's_Bader_charge_e": -0.19, "adatom's_Hirshfeld_moment_muB": 0.0, "change_in_the_work_function_eV": -0.02, "adatom's_rough_share_of_the_motion_along_the_path": 0.98, "atoms_around_the_adatom_A": "Au 0.00 0.00 0.00; Rh 0.06 -0.77 -2.44; Rh 0.06 1.90 -1.96; Rh -1.27 -2.35 -0.82; Rh 1.39 -2.33 -0.82; Rh -2.63 -0.72 -2.31; Rh 2.75 -0.72 -2.32; Rh -2.61 1.89 -1.98; Rh 2.74 1.90 -1.98"}}, "clean_surface": {"work_function_eV": {"PBEsol": 5.1, "r²SCAN+rVV10": 5.05, "RPBE": 4.79}, "largest_Hirshfeld_moment_of_an_atom_muB": {"PBEsol": 0.0, "r²SCAN+rVV10": 0.63, "RPBE": 0.0}}, "free_atom": {"moment_muB": {"PBEsol": 1.0, "r²SCAN+rVV10": 1.0, "RPBE": 1.0}}, "notes_on_the_results": {"doubts": ["For the terrace site, saddle on the terrace, site at the brink, saddle of the descent by a hop, site at the step's foot, saddle along the step's foot and clean slab, the program warned in r²SCAN+rVV10 that it couldn't confirm the electronic state as the lowest.", "The clean slab is magnetic in r²SCAN+rVV10 (up to 0.63 μB on an atom), but not in PBEsol and RPBE. That magnetism may be an error of the functional, which its values then carry."]}, "run_times": ["r²SCAN+rVV10 relaxation of a bulk metal in the DFT code (1 atoms): 9 s on 8 vCPUs (AMD EPYC).", "r²SCAN+rVV10 relaxation of a clean slab (80 atoms): 2,379 s on 16 vCPUs (AMD EPYC).", "PBEsol relaxation of a bulk metal in the DFT code (1 atoms): 8 s on 8 vCPUs (AMD EPYC).", "PBEsol relaxation of a clean slab, 2 runs (80 atoms): 96 to 329 s each on 16 vCPUs (AMD EPYC).", "search for sites and paths on the learned potential PET-MAD-S v1.6.0 (81 atoms): 274 s on 8 vCPUs (AMD EPYC).", "PBEsol single points that steer the search in the DFT code, 4 runs (81 atoms): 10 to 17 s each on one H100.", "search for sites and paths on the learned potential PET-MAD-S v1.6.0, corrected to the DFT points so far, 3 runs (81 atoms): 150 to 391 s each on 8 vCPUs (AMD EPYC, Intel Xeon).", "PBEsol points that settle a minimum, and its search for lower states, in the DFT code, 3 runs (81 atoms): 31 to 38 s each on one H100.", "PBEsol points that settle a saddle, and its search for lower states, in the DFT code, 3 runs (81 atoms): 34 to 41 s each on one H100.", "PBEsol single point of a clean slab, with the search for lower states, in the DFT code (80 atoms): 294 s on 16 vCPUs (AMD EPYC).", "PBEsol states of a free atom in the DFT code (1 atoms): 10 s on 8 vCPUs (AMD EPYC).", "PBEsol single points for the adatom's vibrations in the DFT code, 6 runs (81 atoms): 20 to 30 s each on one H100.", "r²SCAN+rVV10 single point of a clean slab, with the search for lower states, in the DFT code (80 atoms): 3,438 s on 16 vCPUs (AMD EPYC).", "r²SCAN+rVV10 states of a free atom in the DFT code (1 atoms): 21 s on 8 vCPUs (AMD EPYC).", "r²SCAN+rVV10 points that settle a minimum, and its search for lower states, in the DFT code, 3 runs (81 atoms): 145 to 175 s each on one H100.", "r²SCAN+rVV10 points that settle a saddle, and its search for lower states, in the DFT code, 3 runs (81 atoms): 145 to 182 s each on one H100.", "RPBE relaxation of a bulk metal in the DFT code (1 atoms): 8 s on 8 vCPUs (AMD EPYC).", "RPBE relaxation of a clean slab, 2 runs (80 atoms): 199 to 441 s each on 16 vCPUs (AMD EPYC).", "RPBE single point of a clean slab, with the search for lower states, in the DFT code (80 atoms): 369 s on 16 vCPUs (AMD EPYC).", "RPBE states of a free atom in the DFT code (1 atoms): 9 s on 8 vCPUs (AMD EPYC).", "RPBE points that settle a minimum, and its search for lower states, in the DFT code, 3 runs (81 atoms): 35 to 38 s each on one H100.", "RPBE points that settle a saddle, and its search for lower states, in the DFT code, 3 runs (81 atoms): 40 to 47 s each on one H100."]}